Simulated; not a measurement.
{"formula": "Ti3SiC2", "space_group": "P6_3/mmc", "property": "the elastic constants, and the bulk, shear and Young's moduli", "method": {"name": "small strains, starting from the crystal as relaxed in optB88-vdW", "program": "VASP 6.6.1", "run_in": "optB88-vdW", "as_run": ["VASP strained the relaxed crystal, in optB88-vdW."], "in_general": "The cell is strained slightly along each independent direction, its atoms are relaxed, and the elastic constants are read from the stresses, in the ground state's own method and magnetic order. The moduli are Hill's means for a dense polycrystal at 0 K. They say how a perfect crystal gives at first, and nothing of when it yields or breaks. Our DFT code, VASP or ABINIT gives the forces and stresses, and our own scripts fit the constants to them. Outside our DFT code they also relax the atoms, and they correct VASP's stress for its cutoff."}, "notes": ["VASP strained the relaxed crystal, in optB88-vdW."], "values": {"bulk_modulus_in_GPa": 184, "shear_modulus_in_GPa": 137, "Young's_modulus_in_GPa": 330}, "structure": {"cell": {"a": 3.078, "c": 17.684}, "sites": [["Ti", "2a", 0, 0, 0], ["Ti", "4f", "1/3", "2/3", 0.1349], ["Si", "2b", 0, 0, 0.25], ["C", "4f", "1/3", "2/3", 0.5724]], "relaxed_in": "optB88-vdW", "starting_structure": "a measured one from the Crystallography Open Database"}, "notes_on_the_results": {"notes": ["Elastic constants in GPa (atoms relaxed under strains of about 2%, x along a and y in the plane of a and b): C₁₁ = 361, C₁₂ = 90.0, C₁₃ = 102, C₃₃ = 347, C₄₄ = 147.", "A polycrystal, by Hill's mean: bulk modulus 184 GPa, shear modulus 137 GPa, Young's modulus 330 GPa, Poisson's ratio 0.20."]}, "run_times": {"this_calculation": ["The learned potential PET-OMat, finite-difference Hessian to precondition DFT's relaxation, 4 runs (12 atoms): 10 to 13 s each on 4 vCPUs (Intel Xeon), summing to 46 s.", "VASP, optB88-vdW relaxation in a fixed cell for the elastic constants, 4 runs (12 atoms, 1,444 k-points): from 7.4 min (2 steps) to 32 min (3 steps) on 16 vCPUs, summing to 80 min.", "Together these used 21 vCPU-hours."]}}